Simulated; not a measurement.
{"formula": "Fe4Zn9", "space_group": "I-43m", "property": "magnetic ground state among collinear orders", "method": {"name": "r²SCAN", "program": "dft", "known_error": "On metals of V to Ni other than oxides and halides in our tests, it told rightly whether a magnet has a net moment or is an antiferromagnet in 82 of 96, made strong magnets' net moments 14% too large on average, and gave moments to 13 of 22 that have no magnetic order. Its competing phases and elements may have used any of our builds. Put on one zero, their energies agreed within 0.13 meV per atom in nine of ten, but about one magnetic run in fifty ended in another state."}, "notes": ["The moments are spins alone, and a site's is that within a sphere whose radius is about 0.4 of its atom's shortest bond.", "A label such as Fe1 counts that element's sites, in the structure's order.", "Moments that are too large can reverse the polarisation's sign, as they do in iron.", "In our tests r²SCAN made most magnetic metals' net moments too large, a few by over half. A weak moment can be several times too large, and even a large one may not be real."], "caution": "Some of these results are doubtful; see the notes after them.", "structure": {"cell": {"a": 8.881}, "sites": [["Fe", "8c", 0.1047, 0.1047, 0.1047], ["Fe", "8c", 0.3393, 0.3393, 0.3393], ["Zn", "12e", 0.3568, 0, 0], ["Zn", "24g", 0.1948, 0.1948, 0.5528]], "relaxed_in": "r²SCAN", "starting_structure": "a calculated one from the Materials Project"}, "values": {"magnetic_order": "ferromagnetic", "kind_of_order_is_decided_in_this_method": true, "net_moment_μB_per_formula_unit": 10.42, "magnetisation_T": 0.69, "site_moments_μB": {"Fe1": 2.92, "Fe2": 2.54}, "spin_polarisation_at_fermi_level_percent": -8, "list_of_orders": [{"order": "parallel spins", "energy_meV_per_magnetic_atom": 0}, {"order": "spins opposed in none of the Fe1–Fe2 pairs at 2.46 Å and half at 3.61 Å", "energy_meV_per_magnetic_atom": 10.8}, {"order": "spins opposed in none of the Fe1–Fe2 pairs at 2.46 Å and all at 3.61 Å", "energy_meV_per_magnetic_atom": 16.2}, {"order": "spins opposed in 1/3 of the Fe1–Fe2 pairs at 2.46 Å and none at 3.61 Å", "energy_meV_per_magnetic_atom": 190}, {"order": "spins opposed in all of the Fe1–Fe2 pairs at 2.46 Å and all at 3.61 Å", "energy_meV_per_magnetic_atom": 436}]}, "ground_state": {"method": "r²SCAN", "program": "dft", "energy_above_hull_meV_per_atom": 0}, "notes_on_the_results": {"notes": ["By their coarse meshes of k-points, the list's energies can be several meV off.", "The polarisation is averaged over about 0.1 eV, and is negative since it favours the minority spin.", "This is the lowest state found from 11 collinear starts. The list's distances and energies, per Fe, are from rougher runs with fewer k-points, on the structure relaxed from parallel spins. With the two compared states relaxed and with the full k-points, the best other state lies 7.2 meV per Fe higher. The list leaves out further states, from +200 up."]}}